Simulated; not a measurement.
{"formula": "Sr2Sb2O2Se3", "space_group": "C2/m", "property": "Seebeck coefficient against doping and temperature", "of": {"carriers": "holes"}, "method": {"name": "Boltzmann equation at a constant relaxation time, on HSE06's bands with spin–orbit coupling, as our own script fitted them to its levels and r²SCAN's", "program": "The DFT code and BoltzTraP2 26.3.1", "known_error": "In our tests on 16 doped crystals with gaps under 1 eV in r²SCAN, it missed 66 measured coefficients by 20 μV/K in the median, and nine in ten by under 70."}, "notes": ["BoltzTraP2 interpolated the bands from 519 k-points that symmetry leaves distinct, and misses further points near the edges by about 1 meV.", "Each mass is that of one parabolic band with as many holes and the same conductivity or Seebeck coefficient.", "The values without an axis are for grains of all orientations side by side. In so low a symmetry the axes are the conductivity's principal ones, which are found anew at each doping and temperature.", "While one sign of carrier conducts, the coefficient depends on how the relaxation time changes with energy, and not on its length. The second set of values has scattering in proportion to the density of states, which in doped crystals missed measurements by more, nearly always falling short, and sometimes had the wrong sign.", "Doping only moves the Fermi level in the static crystal's bands, which is crude at 10²¹ per cm³. Phonon drag and polarons are left out, and whether the crystal can be so doped or so heated isn't calculated.", "The remaining notes are on the crystal's structure and ground state.", "A measured crystal that otherwise matches it is reported with a distortion to a lower symmetry, which the calculated one lacks."], "caution": "Some of these results are doubtful; see the notes after them.", "structure": {"cell": {"a": 13.394, "b": 4.036, "c": 9.561, "beta": 123.43}, "sites": [["Sr", "4i", 0.1021, 0, 0.3938], ["Sb", "4i", 0.3082, 0, 0.8553], ["O", "4i", 0.3137, 0, 0.6547], ["Se", "2a", 0, 0, 0], ["Se", "4i", 0.3686, 0, 0.2966]], "relaxed_in": "r²SCAN", "starting_structure": "a calculated one from the Alexandria database"}, "values": {"net_doping_per_cm3": [1e+18, 1e+19, 1e+20, 1e+21], "seebeck_coefficient_microvolt_per_K": {"300 K": [408, 218, 83, 31], "600 K": [518, 323, 160, 58], "900 K": [585, 396, 216, 81]}, "seebeck_coefficient_with_scattering_by_density_of_states_microvolt_per_K": {"300 K": [358, 171, 33, 1], "600 K": [445, 251, 83, 15], "900 K": [500, 306, 128, 31]}, "seebeck_coefficient_by_axis_microvolt_per_K": {"best conducting": {"300 K": [402, 211, 77, 31], "600 K": [508, 313, 152, 59], "900 K": [579, 386, 209, 81]}, "second": {"300 K": [428, 236, 95, 31], "600 K": [542, 346, 176, 59], "900 K": [598, 416, 230, 83]}, "third": {"300 K": [403, 212, 78, 26], "600 K": [509, 315, 153, 50], "900 K": [580, 385, 207, 70]}}, "conductivity_over_relaxation_time_1e18_per_ohm_m_s": {"300 K": [0.076, 0.76, 7.2, 64], "600 K": [0.074, 0.74, 7.2, 61], "900 K": [0.072, 0.71, 7.0, 59]}, "conductivity_over_relaxation_time_by_axis_1e18_per_ohm_m_s": {"best conducting": {"300 K": [0.15, 1.5, 13, 100], "600 K": [0.14, 1.4, 13, 100], "900 K": [0.13, 1.3, 12, 97]}, "second": {"300 K": [0.056, 0.58, 6.9, 74], "600 K": [0.065, 0.66, 7.2, 71], "900 K": [0.07, 0.7, 7.2, 67]}, "third": {"300 K": [0.019, 0.19, 1.6, 13], "600 K": [0.017, 0.17, 1.6, 12], "900 K": [0.016, 0.16, 1.5, 11]}}, "undoped_seebeck_coefficient_microvolt_per_K": {"600 K": -56, "900 K": 0}, "undoped_seebeck_coefficient_with_scattering_by_density_of_states_microvolt_per_K": {"600 K": 354, "900 K": 289}, "undoped_seebeck_coefficient_by_axis_microvolt_per_K": {"best conducting": {"600 K": -552, "900 K": -314}, "second": {"600 K": 450, "900 K": 310}, "third": {"600 K": 772, "900 K": 554}}, "undoped_conductivity_over_relaxation_time_1e18_per_ohm_m_s": {"600 K": 0.00012, "900 K": 0.0087}, "undoped_conductivity_over_relaxation_time_by_axis_1e18_per_ohm_m_s": {"best conducting": {"600 K": 0.00018, "900 K": 0.013}, "second": {"600 K": 0.00015, "900 K": 0.012}, "third": {"600 K": 1.6e-05, "900 K": 0.0012}}, "undoped_carriers_of_each_sign_per_cm3": {"600 K": 770000000000000.0, "900 K": 6.3e+16}, "fermi_level_below_the_valence_band_top_eV": {"300 K": [-0.06, 0.01, 0.14, 0.44], "600 K": [-0.17, -0.05, 0.11, 0.43], "900 K": [-0.32, -0.14, 0.07, 0.41]}, "conductivity_mass_in_electron_masses": {"300 K": [0.37, 0.37, 0.39, 0.44], "600 K": [0.38, 0.38, 0.39, 0.46], "900 K": [0.4, 0.4, 0.41, 0.48]}, "seebeck_mass_in_electron_masses": {"300 K": [0.52, 0.52, 0.62, 1.0], "600 K": [0.6, 0.61, 0.72, 0.99], "900 K": [0.72, 0.72, 0.79, 0.94]}, "highest_power_factor_over_relaxation_time_1e10_W_per_m_K2_s": {"300 K": 7.4, "600 K": 25, "900 K": 45}, "doping_at_that_power_factor_per_cm3": {"300 K": 3e+20, "600 K": 4e+20, "900 K": 5e+20}, "seebeck_coefficient_at_that_power_factor_microvolt_per_K": {"300 K": 56, "600 K": 93, "900 K": 122}, "with_a_coefficient_of_at_least_100_microvolt_per_K": {"highest_power_factor_over_relaxation_time_1e10_W_per_m_K2_s": {"300 K": 4.5, "600 K": 25}, "doping_at_that_power_factor_per_cm3": {"300 K": 6e+19, "600 K": 3e+20}, "seebeck_coefficient_at_that_power_factor_microvolt_per_K": {"300 K": 100, "600 K": 102}}, "gap_of_these_bands_eV": 1.12}, "ground_state": {"method": "r²SCAN", "program": "dft", "energy_above_hull_meV_per_atom": 0, "magnetic_order": "none"}, "notes_on_the_results": {"notes": ["The bands are r²SCAN's, corrected by a fit to HSE06's own levels at 41 k-points. Near the edges the fit misses a point that is left out of it by about 2 meV, on average.", "The bands have a gap of 1.12 eV, against a gap of 0.88 eV in r²SCAN with spin–orbit coupling.", "Within 0.3 eV of their top, the valence bands have maxima at the zone-boundary point k = (1, 0, 0) (one valley) and at a point near k = (0.01, 0.24, 0.49) (2 valleys, 0.17 eV lower). Here k is in the reciprocal axes of the conventional cell. Valleys with a barrier of under 15 meV between them count as one.", "The undoped values hang on the gap, and the coefficient above all on the assumption that electrons and holes have the same relaxation time. At 600 K the two sets disagree even in its sign, so the bands alone don't settle it. At 600 and 900 K they hold only for a perfect crystal, since a real one's defects can outnumber so few carriers. At 600 K the coefficient can be tens of μV/K off, since the sums count no state over 18 kT from the Fermi level. At 300 K the gap is too wide for the sums to give them.", "The highest power factor is sought among the dopings of 10¹⁷ to 10²¹ per cm³ that give the coefficient the carriers' own sign, and leave the Fermi level within 0.5 eV of the gap. At 300 and 600 K its coefficient is under 100 μV/K in size, so the carriers' own conduction of heat would leave a poor thermoelectric.", "The remaining notes are on the crystal's structure and ground state.", "Without spin–orbit coupling, a narrow gap in r²SCAN of a compound of Sb, Te, Hg or Tl can be too wide as well as too narrow."]}, "run_times": {"this_property": ["r²SCAN+SOC single point with band energies, 8 runs (9 atoms, 108 k-points): from 12 s (bands at 4 k-points) to 70 s (bands at 128 k-points) on 16 vCPUs, summing to 3.7 min.", "Gaussian-process model of a hybrid's correction to the bands, 3 runs: 1 s each on 4 vCPUs (Intel Xeon), summing to 3 s.", "HSE06+SOC single point with band energies, 2 runs (9 atoms, 24 k-points, light settings): 70 s (bands at 12 k-points) and 77 s (bands at 18 k-points) on 16 vCPUs (AMD EPYC).", "BoltzTraP2, band interpolation and Boltzmann transport (9 atoms, 4 bands, 519 irreducible k-points): 4 s on 4 vCPUs (Intel Xeon).", "BoltzTraP2, band interpolation and search for valleys (9 atoms, 4 bands, 519 irreducible k-points): 4 s on 4 vCPUs (Intel Xeon).", "Together these used 1.7 vCPU-hours."]}}